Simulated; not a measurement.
{"formula": "La2AgIn8", "space_group": "P4/mmm", "property": "plasma frequency and Fermi velocity", "method": {"name": "r²SCAN", "program": "The DFT code and BoltzTraP2 26.3.1", "known_error": "In our tests on 28 metals, its plasma frequencies missed the measured ones by 13% in the median and were mostly too high, most of all in the magnets Fe and FeSn, at 1.7 and 2.6 times the measured."}, "notes": ["BoltzTraP2 interpolated the bands from 8624 irreducible k-points. The sums over the Fermi surface are at 300 K, without spin–orbit coupling. The plasma frequency is Drude's, unscreened. All electrons are taken to have one mean free path λ, which isn't calculated. Correlations that make electrons heavier are left out."], "values": {"plasma_frequency_eV": 4.51, "rms_fermi_velocity_1e5_m_per_s": 7.16, "resistivity_times_mean_free_path_1e-16_ohm_m2": 18.4, "lowest_plasma_frequency_eV": 3.58, "highest_plasma_frequency_eV": 4.91, "resistivity_times_mean_free_path_along_best_axis_1e-16_ohm_m2": 16.0, "resistivity_times_mean_free_path_along_worst_axis_1e-16_ohm_m2": 26.2}, "structure": {"cell": {"a": 4.837, "c": 12.36}, "sites": [["La", "2g", 0, 0, 0.3106], ["Ag", "1a", 0, 0, 0], ["In", "2e", 0, 0.5, 0.5], ["In", "2h", 0.5, 0.5, 0.3075], ["In", "4i", 0, 0.5, 0.1256]], "relaxed_in": "r²SCAN", "starting_structure": "a calculated one from the Alexandria database"}, "ground_state": {"method": "r²SCAN", "program": "dft", "energy_above_hull_meV_per_atom": 6, "magnetic_order": "none"}, "notes_on_the_results": {"notes": ["The plasma frequency is 4.91 eV in the ab plane and 3.58 along c, with a root mean square of 4.51. On their own k-mesh, these sums have 0.40 states per eV and atom at the Fermi level.", "The resistivity times λ is 16.0 × 10⁻¹⁶ Ω m² in the ab plane and 26.2 along c, with a harmonic mean of 18.4."]}, "run_times": {"this_property": ["r²SCAN single point with band energies (11 atoms, 144 k-points, bands at 40 k-points): 24 s on 4 vCPUs (AMD EPYC).", "r²SCAN single point with band energies, 17 runs (11 atoms, 144 k-points): from 12 s (bands at 84 k-points) to 75 s (bands at 1,725 k-points) on 16 vCPUs, summing to 14 min.", "BoltzTraP2, band interpolation and Boltzmann transport, 5 runs (11 atoms, 5 bands): from 6 s (40 irreducible k-points) to 23 s (1,245 irreducible k-points) on 4 vCPUs (AMD EPYC), summing to 56 s.", "BoltzTraP2, band interpolation and Boltzmann transport, 2 runs (11 atoms, 5 bands): 50 s (3,200 irreducible k-points) and 6.7 min (8,624 irreducible k-points) on 32 vCPUs (Intel Xeon).", "Together these used 7.7 vCPU-hours."]}}